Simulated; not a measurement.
{"formula": "Ba3SnI2", "space_group": "C2/m", "property": "orbital make-up of the electronic states", "method": {"name": "r²SCAN+rVV10, with Löwdin's projections of the states", "program": "our DFT code", "known_error": "In our tests on 61 crystals, our DFT code and VASP agreed within 0.05 eV on a centre and 1 point on a share nine times in ten, but another choice of orbitals often changes a share by 10 to 60% of itself, and typically moves a centre by 0.1 eV, or by 0.3 for an early metal's d and 0.7 for a metal's p."}, "notes": ["Our DFT code projects the states on free atoms' orbitals, made orthogonal by Löwdin's method, and our own script averages over energy, so counts and shares are approximate.", "A shell's centre is the mean energy of the middle 80% of its filled states, over all its element's atoms, and its marks are the means around their 10% and 90% points. Its count includes its share of the bonds, so a formally empty shell has one too.", "Energies are from the valence-band top, and states are counted down to −17 eV. A shell may have gaps between its marks, so its centre is a mean and needn't be a level. Weight in a distant band can pull a mark far out, and the centre too.", "The shares of the highest filled and the lowest empty state are means over any states that are degenerate with them. Those within 0.3 eV can differ, since a flatter band nearby can outweigh that state.", "The rest of the states lies in shells that aren't named, such as most elements' outer s, or in no orbital, as between the atoms. Most metals' empty p shells aren't projected on, so their neighbours' counts and shares take in part of that weight.", "The empty d shell of Ba is projected on for the shares, and not for the counts.", "The d shell of Ba is wide enough to take in part of the neighbours' states, so its weight in the filled states can be too high.", "These states are calculated without spin–orbit coupling, which would split Ba 5p, I 5p and Sn 5p."], "caution": "The crystal's structure or ground state is in some doubt; see the notes after the results.", "values": {"filled_shells": {"Ba 5p": {"electrons_per_atom": 6.0, "centre_eV": -14.24, "lower_mark_eV": -14.6, "upper_mark_eV": -14.0}, "Sn 5s": {"electrons_per_atom": 1.7, "centre_eV": -5.96, "lower_mark_eV": -6.3, "upper_mark_eV": -5.5}, "Sn 5p": {"electrons_per_atom": 4.5, "centre_eV": -0.5, "lower_mark_eV": -1.5, "upper_mark_eV": -0.2}, "I 5p": {"electrons_per_atom": 5.7, "centre_eV": -4.73, "lower_mark_eV": -5.1, "upper_mark_eV": -4.5}}, "shares_within_0.3_eV_of_the_valence_band_top_percent": {"Sn 5p": 55, "Ba 5d": 40, "I 5p": 1, "the rest": 4}, "shares_within_0.3_eV_of_the_conduction_band_bottom_percent": {"Ba 5d": 88, "Sn 5p": 4, "I 5p": 1, "the rest": 6}, "shares_of_the_highest_filled_state_percent": {"Sn 5p": 56, "Ba 5d": 40, "I 5p": 1, "the rest": 2}, "shares_of_the_lowest_empty_state_percent": {"Ba 5d": 94, "Sn 5p": 1, "the rest": 6}}, "structure": {"cell": {"a": 8.829, "b": 15.254, "c": 8.657, "beta": 109.58}, "sites": [["Ba", "4i", 0.2805, 0, 0.778], ["Ba", "8j", 0.2459, 0.3224, 0.771], ["Sn", "4g", 0, 0.3316, 0], ["I", "2a", 0, 0, 0], ["I", "2d", 0, 0.5, 0.5], ["I", "4h", 0, 0.1553, 0.5]], "relaxed_in": "r²SCAN+rVV10", "starting_structure": "a calculated one from the Alexandria database"}, "ground_state": {"method": "r²SCAN+rVV10", "program": "our DFT code", "energy_above_hull_meV_per_atom": 0, "magnetic_order": "none"}, "notes_on_the_results": {"notes": ["The highest energy at which Ba 5p holds most of the states is −13.79 eV, and the next band begins 7.60 eV above that.", "The remaining notes are on the crystal's structure and ground state.", "In r²SCAN+rVV10, a gap as narrow as this crystal's is often half the real one, or less."]}, "run_times": {"this_property": ["Our DFT code, r²SCAN+rVV10 single point with density of states, 2 runs (12 atoms, 4×4×4 k-mesh, 448-point k-mesh for the density of states): 35 to 98 s each on 16 vCPUs.", "Of these, the runs added for the analysis of the shells (methods run: r²SCAN+rVV10) used 9.3 vCPU-minutes.", "Of these, the runs added for the analysis of the band edges (methods run: r²SCAN+rVV10) used 26 vCPU-minutes.", "A calculation may also rest on runs that weren't added for it."]}}